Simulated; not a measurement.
{"formula": "Y2Mo4O15", "space_group": "P2_1/c", "property": "the gap in a hybrid made for molecules, with unscreened exchange at long range", "method": {"name": "a long-range corrected hybrid, starting from the crystal as relaxed in r²SCAN", "program": "dft", "settings": {"hybrid": "LC-wPBE"}, "run_in": "LC-ωPBE", "as_run": ["The DFT code calculated the crystal as relaxed in r²SCAN, with no atom moved, in LC-ωPBE, which has no exact exchange at short range and 100% at long range, on PBE."], "in_general": "CAM-B3LYP (Yanai et al., 2004) and LC-ωPBE (Vydrov and Scuseria, 2006) lack a crystal's screening. Spin–orbit coupling and zero-point motion are left out. Allowing for those, in our tests CAM-B3LYP's gaps were 1 to 3 eV too wide in semiconductors and main-group oxides, and LC-ωPBE's 4 to 5, reaching 5 and 7 with partly filled d shells. CAM-B3LYP was within about 1 eV in alkali halides and alkaline-earth fluorides. The DFT code gives the levels and the moments. Our own scripts find the band edges, taking levels between the k-mesh's points from a like hybrid of shorter range."}, "notes": ["The DFT code calculated the crystal as relaxed in r²SCAN, with no atom moved, in LC-ωPBE, which has no exact exchange at short range and 100% at long range, on PBE."], "values": {"band_gap_by_LC-ωPBE_in_eV": 10.31}, "structure": {"cell": {"a": 6.818, "b": 9.605, "c": 10.587, "beta": 105.27}, "sites": [["Y", "4e", 0.2892, 0.0231, 0.7246], ["Mo", "4e", 0.1196, 0.0962, 0.1551], ["Mo", "4e", 0.4195, 0.7435, 0.9893], ["O", "2a", 0, 0, 0], ["O", "4e", 0.0523, 0.0292, 0.2914], ["O", "4e", 0.1108, 0.2227, 0.6461], ["O", "4e", 0.2557, 0.6352, 0.3843], ["O", "4e", 0.2814, 0.6529, 0.0821], ["O", "4e", 0.3767, 0.0567, 0.1812], ["O", "4e", 0.3802, 0.168, 0.9006], ["O", "4e", 0.4791, 0.1266, 0.6039]], "relaxed_in": "r²SCAN", "starting_structure": "a measured one from the Crystallography Open Database"}, "notes_on_the_results": {"notes": ["Band gap (LC-ωPBE): 10.31 eV, indirect, from the zone-boundary point k = (0.5, 0, 0) to Γ. The least direct gap is 10.38 eV, at the zone-boundary point k = (0.5, 0, 0). r²SCAN's own gap is 3.76 eV, and its least direct gap is 3.82 eV. Here k is in the reciprocal axes of the conventional cell."]}, "run_times": {"this_calculation": ["LC-ωPBE single point (42 atoms, 12 k-points): 3.5 min on 32 vCPUs (AMD EPYC).", "The DFT code, double-range-separated hybrid single point with band energies (42 atoms, 12 k-points, bands at 7 k-points): 5.2 min on 32 vCPUs (Intel Xeon).", "Together these used 4.6 vCPU-hours."]}}